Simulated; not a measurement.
{"formula": "C10H10AgBF4N4S", "space_group": "P2_12_12", "property": "refractive index and optical absorption", "method": {"name": "r²SCAN+rVV10 by independent particles, moved to HSE06's gap, without excitons, local fields, phonons or spin–orbit coupling", "program": "dft", "known_error": "In our tests on 54 crystals with direct gaps over 1.2 eV, it missed the refractive index measured below the gap by 3% on average, while Abbe numbers were about a quarter too high, and absorption near the edge was often only half the measured."}, "notes": ["Local fields would lower the index and the absorption most for light polarised perpendicular to its layers. In our tests on four layered semiconductors, that index less the one within the layers was 0.2 to 0.6 too high, so a large birefringence may be half the real one, and a small one many times too small or of the wrong sign.", "The onsets share the error of HSE06's gap. In our tests on 80 compounds of Cu or Ag, HSE06 missed the measured gap by 0.35 eV on average, and was usually too narrow.", "Coordinates of k are in the reciprocal axes of the conventional cell.", "The remaining notes are on the crystal's structure and ground state.", "r²SCAN+rVV10 puts Cu's and Ag's filled d levels too high, so such a compound's gap is typically 0.6 to 1.1 eV too narrow, and can close."], "structure": {"cell": {"a": 7.498, "b": 8.488, "c": 10.007}, "sites": [["Ag", "2a", 0, 0, 0.0134], ["B", "2b", 0, 0.5, 0.2803], ["C", "4c", 0.0353, 0.2201, 0.744], ["C", "4c", 0.123, 0.3313, 0.6677], ["C", "4c", 0.1732, 0.0682, 0.3381], ["C", "4c", 0.1631, 0.319, 0.9322], ["C", "4c", 0.2323, 0.4387, 0.7337], ["N", "4c", 0.0546, 0.2139, 0.8773], ["N", "4c", 0.2473, 0.9306, 0.1331], ["H", "4c", 0.0555, 0.8642, 0.6994], ["H", "4c", 0.106, 0.3375, 0.5602], ["H", "4c", 0.1195, 0.1551, 0.2684], ["H", "4c", 0.179, 0.3151, 0.0398], ["H", "4c", 0.2349, 0.6277, 0.5938], ["S", "2a", 0, 0, 0.4503], ["F", "4c", 0.0393, 0.6304, 0.1993], ["F", "4c", 0.1481, 0.4654, 0.3614]], "relaxed_in": "r²SCAN+rVV10", "starting_structure": "a measured one from the Crystallography Open Database"}, "values": {"refractive_index_at_long_wavelengths": 1.74, "electronic_permittivity": 3.03, "refractive_index_at_589_nm": 1.78, "refractive_index_at_589_nm_by_polarisation": {"along a": 1.75, "along b": 1.75, "along c": 1.84}, "birefringence_at_long_wavelengths": 0.09, "birefringence_at_589_nm": 0.095, "abbe_number": 24, "onset_of_direct_absorption_at_1_per_μm_eV": 4.02, "onset_above_band_gap_eV": 0.04, "onset_of_direct_absorption_at_10_per_μm_eV": 4.25, "direct_absorption_at_589_nm_per_μm": 0, "efficiency_of_an_ideal_solar_cell_0.5_μm_thick_by_direct_absorption_percent": 0.0}, "ground_state": {"method": "r²SCAN+rVV10", "program": "dft", "energy_above_hull_meV_per_atom": 227, "magnetic_order": "none"}, "notes_on_the_results": {"notes": ["Every transition is moved up by 1.09 eV, which makes the least direct gap 4.02 eV, as in HSE06. The band gap in HSE06 is 3.97 eV, and without phonons nothing is absorbed between the two.", "The transition across r²SCAN+rVV10's least direct gap, at the zone-boundary point k = (0.5, 0.5, 0), is weak: its Kane energy 2|p|²/m is 0.07 eV, as a mean over polarisations (0.04 along a, 0.17 along b and 0.00 along c). Several states lie at each end, and the Kane energy is summed over those at one end. The first transition at that point whose mean Kane energy is 1 eV or more lies 1.61 eV higher.", "The polarisations' onsets lie close together: their spread, from where one reaches 1 per μm to where all do, is 0.02 eV.", "Up to 11 eV, the mean ε₂, smoothed by 0.1 eV, has 6 peaks, of which the lowest in energy and the most prominent are 1.9 at 4.4 eV, 4.1 at 6.1 eV, 2.2 at 7.6 eV and 1.9 at 9.9 eV."]}, "run_times": {"this_property": ["HSE06 single point with band energies (62 atoms, 3×3×3 k-mesh, bands at 7 k-points): 50 s on 32 vCPUs (AMD EPYC).", "r²SCAN+rVV10 single point with independent-particle optics (62 atoms, 36 k-points, 278 bands, k·p interpolation between the k-points): 67 s on 16 vCPUs (AMD EPYC).", "r²SCAN+rVV10 single point with independent-particle optics (62 atoms, 36 k-points, 1 k-point for the optics, 88 empty bands): 36 s on 16 vCPUs (AMD EPYC).", "Together these used 54 vCPU-minutes."]}}